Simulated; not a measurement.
{"formula": "CsCdAuSe2", "space_group": "Cmme", "property": "Mössbauer parameters", "of": {"nucleus": "197Au"}, "method": {"name": "r²SCAN+rVV10", "program": "dft", "known_error": "Those of linear gold(I) were 11 to 38% too small, and those of square-planar gold(III) up to 1.9 mm/s off, most of all where the measured one is near zero."}, "notes": ["Spin–orbit coupling is left out, which can move the gradients at and beside Au. In our tests it moved some heavy elements' by next to nothing, and Bi's in Bi₂Se₃ by over half.", "The remaining notes are on the crystal's structure and ground state.", "The gap in r²SCAN+rVV10 is typically 20 to 30% too narrow, by our tests."], "values": {"sites": {"Au": {"isomer_shift_mm_per_s": null, "quadrupole_splitting_mm_per_s": -5.22, "Vzz_1e21_V_per_m2": -47.7, "asymmetry": 0.43, "Vzz_axis": "towards a neighbouring Se"}}}, "structure": {"cell": {"a": 6.638, "b": 14.254, "c": 6.362}, "sites": [["Cs", "4g", 0, 0.25, 0.2735], ["Cd", "4a", 0.25, 0, 0], ["Au", "4d", 0, 0, 0.5], ["Se", "8m", 0, 0.114, 0.7846]], "relaxed_in": "r²SCAN+rVV10", "starting_structure": "a calculated one, made by putting other elements into a structure from the Materials Project or the Crystallography Open Database and relaxing it with the learned potential PET-OMat"}, "ground_state": {"method": "r²SCAN+rVV10", "program": "dft", "energy_above_hull_meV_per_atom": 0, "magnetic_order": "none"}, "notes_on_the_results": {"notes": ["The parameters are for atoms at rest. Velocities are for the γ ray of 77.3 keV. The splitting has the sign of eQVzz, for the ground level's tabulated quadrupole moment Q of +547 mb (Stone, IAEA, INDC(NDS)-0833, 2021).", "At Au the isomer shift comes out as +2.28 mm/s.", "By Löwdin's projections in the DFT code, Au's d orbitals hold 9.72 electrons, and dxy + dx²−y² − (dxz + dyz)/2 − dz² is +0.20, with z along the axis of Vzz. These counts move charge from anions to cations, so they compare only between sites with like neighbours, and to about 0.03 electron. A positive imbalance makes Vzz more positive, but uneven p orbitals, which aren't counted, often outweigh it.", "The isomer shift is against a source in Pt, from the density at the nucleus by a straight line that is fitted to the measured shifts of 12 sites. It misses those by nearly a fifth of their range, so the shift isn't given as a value."]}, "run_times": {"this_property": ["r²SCAN+rVV10 single point with electric field gradients (10 atoms, 128 k-points): 22 s on 4 vCPUs (Intel Xeon).", "r²SCAN+rVV10 single point (10 atoms, 128 k-points): 56 s on 4 vCPUs (Intel Xeon).", "Together these used 5.2 vCPU-minutes."]}}